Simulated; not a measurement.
{"formula": "Co5Ir", "space_group": "Cmmm", "property": "electric field gradients and quadrupole couplings", "method": {"name": "r²SCAN", "program": "dft", "known_error": "These runs use the DFT code's usual PAW data, as the ground state did."}, "notes": ["The gradients are for atoms at rest. Vzz is the tensor's principal value of largest size. A coupling is the size of eQVzz/h, for the isotope's tabulated quadrupole moment Q (Stone, IAEA, INDC(NDS)-0833, 2021). A site's number counts its element's sites in the structure's order.", "Spin–orbit coupling is left out, which can move the gradients at and beside Ir. In our tests it moved some heavy elements' by next to nothing, and Bi's in Bi₂Se₃ by over half.", "The gradients are those of the magnetic state, whose order, uneven filling of the orbitals or slight distortion can give a site a gradient or an asymmetry that the structure's symmetry forbids. Where it makes a site's atoms differ, the largest is given. An NQR line leaves out the hyperfine field of that order, which would split it.", "The remaining notes are on the crystal's structure and ground state.", "The magnetic orders were compared without spin–orbit coupling, which is strong on Ir, and can change which is lowest.", "r²SCAN can give a metal moments that are too large, or that the real one lacks, and can choose the wrong order."], "caution": "Some of these results are doubtful; see the notes after them.", "structure": {"cell": {"a": 3.612, "b": 10.766, "c": 3.589}, "sites": [["Co", "2a", 0, 0, 0], ["Co", "4i", 0, 0.3292, 0], ["Co", "4j", 0, 0.1697, 0.5], ["Ir", "2c", 0.5, 0, 0.5]], "relaxed_in": "r²SCAN", "starting_structure": "a calculated one from the Alexandria database"}, "values": {"sites": {"Co1": {"Vzz_1e21_V_per_m2": 0.22, "asymmetry": 0.57, "isotope": "59Co", "quadrupole_coupling_size_MHz": 2.19, "highest_NQR_line_MHz": 0.453}, "Co2": {"Vzz_1e21_V_per_m2": -0.36, "asymmetry": 0.38, "isotope": "59Co", "quadrupole_coupling_size_MHz": 3.69, "highest_NQR_line_MHz": 0.778}, "Co3": {"Vzz_1e21_V_per_m2": 0.63, "asymmetry": 0.35, "isotope": "59Co", "quadrupole_coupling_size_MHz": 6.45, "highest_NQR_line_MHz": 1.36}, "Ir": {"Vzz_1e21_V_per_m2": 1.36, "asymmetry": 0.48, "Vzz_axis": "along c", "isotope": "191Ir", "quadrupole_coupling_size_MHz": 26.8, "highest_NQR_line_MHz": 13.9}}}, "ground_state": {"method": "r²SCAN", "program": "dft", "energy_above_hull_meV_per_atom": null, "magnetic_order": "ferromagnetic"}, "notes_on_the_results": {"notes": ["At Ir, a coarser mesh of k-points changes the gradient by 9%.", "By Löwdin's projections in the DFT code, Ir's d orbitals hold 8.17 electrons, and dxy + dx²−y² − (dxz + dyz)/2 − dz² is 0.00, with z along the axis of Vzz. These counts move charge from anions to cations, so they compare only between sites with like neighbours, and to about 0.03 electron. A positive imbalance makes Vzz more positive, but uneven p orbitals, which aren't counted, often outweigh it.", "The gradient at Ir is less sure than the known error says.", "At Co1, Co2 and Co3, a coarser mesh of k-points may change the gradient by up to a quarter, or by 0.04 × 10²¹ V/m² where it is small.", "The remaining notes are on the crystal's structure and ground state.", "We don't give the energy above the hull, which is in doubt."]}, "run_times": {"this_property": ["r²SCAN single point with electric field gradients (6 atoms, 5,760 k-points, spin-polarised): 61 s on 16 vCPUs (Intel Xeon).", "r²SCAN single point with electric field gradients on a coarser k-mesh as a check (6 atoms, 2,700 k-points, spin-polarised): 4.1 min on 4 vCPUs (Intel Xeon).", "r²SCAN single point (6 atoms, 1,344 k-points, spin-polarised): 1.9 min on 4 vCPUs (AMD EPYC).", "Together these used 40 vCPU-minutes."]}}